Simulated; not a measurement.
{"formula": "Sr2NiCu3Si2", "space_group": "P3m1", "property": "electric field gradients and quadrupole couplings", "method": {"name": "r²SCAN", "program": "our DFT code", "known_error": "In our tests on 74 crystals, 83 quadrupole couplings of various elements lay typically 10% from the measured ones, and within 25% four times in five, though small ones can be far off."}, "notes": ["The gradients are for atoms at rest. Vzz is the tensor's principal value of largest size. A coupling is the size of eQVzz/h, for the isotope's tabulated quadrupole moment Q (Stone, IAEA, INDC(NDS)-0833, 2021). A site's number counts its element's sites in the structure's order.", "The gradient at Ni is less sure than the known error says. In our repeats of gradients over 0.3 × 10²¹ V/m² that passed our other checks, our DFT code's and VASP's sizes differed by over a quarter at 17 of 48 sites of Ni and 12 of 44 of Ir, against 4% of all others."], "caution": "Some of these results are doubtful; see the notes after them.", "values": {"sites": {"Sr1": {"Vzz_1e21_V_per_m2": -8.39, "asymmetry": 0.0, "isotope": "87Sr", "quadrupole_coupling_size_MHz": 61.9, "highest_NQR_line_MHz": 10.3}, "Sr2": {"Vzz_1e21_V_per_m2": -7.08, "asymmetry": 0.0, "isotope": "87Sr", "quadrupole_coupling_size_MHz": 52.2, "highest_NQR_line_MHz": 8.7}, "Ni": {"Vzz_1e21_V_per_m2": 4.75, "asymmetry": 0.0, "isotope": "61Ni", "quadrupole_coupling_size_MHz": 18.6, "highest_NQR_line_MHz": 9.3}, "Cu1": {"Vzz_1e21_V_per_m2": 6.88, "asymmetry": 0.0, "Vzz_axis": "along c", "isotope": "63Cu", "quadrupole_coupling_size_MHz": 36.6, "highest_NQR_line_MHz": 18.3}, "Cu2": {"Vzz_1e21_V_per_m2": 7.52, "asymmetry": 0.0, "Vzz_axis": "along c", "isotope": "63Cu", "quadrupole_coupling_size_MHz": 40.0, "highest_NQR_line_MHz": 20.0}, "Cu3": {"Vzz_1e21_V_per_m2": 6.41, "asymmetry": 0.0, "Vzz_axis": "along c", "isotope": "63Cu", "quadrupole_coupling_size_MHz": 34.1, "highest_NQR_line_MHz": 17.0}, "Si1": {"Vzz_1e21_V_per_m2": 4.41, "asymmetry": 0.0}, "Si2": {"Vzz_1e21_V_per_m2": 2.25, "asymmetry": 0.0}}}, "structure": {"cell": {"a": 4.09, "c": 10.602}, "sites": [["Sr", "1a", 0, 0, 0], ["Sr", "1b", "1/3", "2/3", 0.4932], ["Ni", "1a", 0, 0, 0.2785], ["Cu", "1a", 0, 0, 0.7133], ["Cu", "1b", "1/3", "2/3", 0.2105], ["Cu", "1b", "1/3", "2/3", 0.7828], ["Si", "1c", "2/3", "1/3", 0.2575], ["Si", "1c", "2/3", "1/3", 0.7488]], "relaxed_in": "r²SCAN", "starting_structure": "a calculated one from the Open Quantum Materials Database"}, "ground_state": {"method": "r²SCAN", "program": "our DFT code", "energy_above_hull_meV_per_atom": 6, "magnetic_order": "none"}, "notes_on_the_results": {"notes": ["At Cu1, a coarser mesh of k-points changes the gradient by 6%.", "At Cu3, a coarser mesh of k-points changes the gradient by 6%.", "By Löwdin's projections, Cu1's d orbitals hold 9.73 electrons, and dxy + dx²−y² − (dxz + dyz)/2 − dz² is −0.06, with z along the axis of Vzz; Cu2's d orbitals hold 9.71 electrons, and dxy + dx²−y² − (dxz + dyz)/2 − dz² is −0.06, with z along the axis of Vzz; Cu3's d orbitals hold 9.73 electrons, and dxy + dx²−y² − (dxz + dyz)/2 − dz² is −0.06, with z along the axis of Vzz. These counts move charge from anions to cations, so they compare only between sites with like neighbours, and to about 0.03 electron. A positive imbalance makes Vzz more positive, but uneven p orbitals, which aren't counted, often outweigh it.", "At Sr1, Sr2, Ni, Si1 and Si2, a coarser mesh of k-points may change the gradient by up to a quarter, or by 0.04 × 10²¹ V/m² where it is small."]}, "run_times": {"this_property": ["Our DFT code, r²SCAN single point with electric field gradients, 2 runs (8 atoms): 17 s (1,458 k-points) and 32 s (3,087 k-points) on 16 vCPUs (AMD EPYC).", "Our DFT code, r²SCAN single point (8 atoms, 576 k-points): 23 s on 4 vCPUs (AMD EPYC).", "Together these used 15 vCPU-minutes."]}}